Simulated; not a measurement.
{"formula": "W2Co21B6", "space_group": "Fm-3m", "property": "orbital make-up of the electronic states", "method": {"name": "r²SCAN, with Löwdin's projections of the states", "program": "our DFT code", "known_error": "In our tests on 61 crystals, our DFT code and VASP agreed within 0.05 eV on a centre and 1 point on a share nine times in ten, but another choice of orbitals often changes a share by 10 to 60% of itself, and typically moves a centre by 0.1 eV, or by 0.3 for an early metal's d and 0.7 for a metal's p."}, "notes": ["Our DFT code projects the states on free atoms' orbitals, made orthogonal by Löwdin's method, and our own script averages over energy, so counts and shares are approximate.", "A shell's centre is the mean energy of the middle 80% of its filled states, over all its element's atoms, and its marks are the means around their 10% and 90% points. Its count includes its share of the bonds, so a formally empty shell has one too.", "Energies are from the Fermi level, and states are counted down to −12 eV, or −17 for W 5d and B 2p. A shell may have gaps between its marks, so its centre is a mean and needn't be a level. Weight in a distant band can pull a mark far out, and the centre too.", "Densities of states are of both spins, and are converged to about 5%, except beside narrow peaks and in dips. Those at the Fermi level are averaged over about 0.1 eV, so beside a steep edge they take in its tail.", "The rest of the states lies in shells that aren't named, such as most elements' outer s, or in no orbital, as between the atoms. Most metals' empty p shells aren't projected on, so their neighbours' counts and shares take in part of that weight.", "These states are calculated without spin–orbit coupling, which would split W 5d.", "The remaining notes are on the crystal's structure and ground state.", "r²SCAN puts the magnetic metals Cr, Fe and Co too low in energy beside many of their compounds, so one that has been made can seem unstable, most of all where that element is among its competing phases.", "r²SCAN can give a metal moments that are too large, or that the real one lacks, and can choose the wrong order."], "structure": {"cell": {"a": 10.405}, "sites": [["W", "8c", 0.25, 0.25, 0.25], ["Co", "4a", 0, 0, 0], ["Co", "32f", 0.3822, 0.3822, 0.3822], ["Co", "48h", 0, 0.1713, 0.1713], ["B", "24e", 0.275, 0, 0]], "relaxed_in": "r²SCAN", "starting_structure": "a measured one from the Crystallography Open Database"}, "values": {"filled_shells": {"W 5d": {"electrons_per_atom": 5.0, "centre_eV": -3.54, "lower_mark_eV": -5.6, "upper_mark_eV": -1.2}, "Co 3d": {"electrons_per_atom": 7.8, "centre_eV": -2.65, "lower_mark_eV": -5.0, "upper_mark_eV": -0.7}, "B 2p": {"electrons_per_atom": 2.9, "centre_eV": -4.76, "lower_mark_eV": -6.9, "upper_mark_eV": -2.1}}, "states_at_the_fermi_level_per_eV_per_atom": 0.76, "mean_states_per_eV_per_atom_in_ranges_from_the_fermi_level": {"−1.5 to 0 eV": 1.02, "−0.3 to 0 eV": 0.68, "0 to 0.3 eV": 0.77, "0 to 1.5 eV": 0.78}, "shares_at_the_fermi_level_percent": {"Co 3d": 84, "B 2p": 4, "W 5d": 4, "the rest": 8}, "states_at_the_fermi_level_per_eV_per_atom_of_its_element": {"W 5d": 0.43, "Co 3d": 0.89, "B 2p": 0.15}}, "ground_state": {"method": "r²SCAN", "program": "our DFT code", "energy_above_hull_meV_per_atom": 23, "magnetic_order": "ferromagnetic"}, "notes_on_the_results": {"notes": ["Within 1.5 eV of the Fermi level the density of states, per eV and atom and averaged over about 0.1 eV, is highest (1.50) at −1.25 eV. Within 1.5 eV of the Fermi level it is lowest (0.39) at +0.35 eV."]}, "run_times": {"this_property": ["Our DFT code, r²SCAN single point with density of states (29 atoms, 6×6×6 k-mesh, 11×11×11 k-mesh for the density of states, spin-polarised): 4.8 min on 16 vCPUs (AMD EPYC)."]}}